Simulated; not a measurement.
{"formula": "CaB2N2H10", "space_group": "C2", "property": "lattice thermal conductivity", "of": {"temperature_K": 600}, "method": {"name": "the phonons' Boltzmann equation with three-phonon, four-phonon and isotope scattering, and wave-like tunnelling between branches, on forces from r²SCAN+rVV10", "program": "The DFT code, phono3py 4.13 and FourPhonon 1.3, with our own scripts for the force constants", "known_error": "In our tests near 300 K, some in PBEsol, crystals that were too anharmonic for this method or had imaginary modes came out at 0.3 to 4 times the measured value."}, "notes": ["The crystal is taken as perfectly ordered, and any mixing of its elements on one kind of site, as in a solid solution, would usually lower the conductivity, and greatly if their masses differ widely.", "An element's sites are numbered in the order in which the structure lists them.", "Wavevectors q are in the reciprocal axes of the conventional cell.", "The remaining notes are on the crystal's structure and ground state.", "The gap in r²SCAN+rVV10 is typically 20 to 30% too narrow, by our tests."], "caution": "Some of these results are doubtful; see the notes after them.", "values": {"conductivity_W_per_m_K": null}, "structure": {"cell": {"a": 9.037, "b": 4.201, "c": 6.316, "beta": 93.45}, "sites": [["Ca", "2a", 0, 0, 0], ["B", "4c", 0.1713, 0.5087, 0.2168], ["N", "4c", 0.1679, 0.098, 0.7147], ["H", "4c", 0.0746, 0.6628, 0.3026], ["H", "4c", 0.1356, -0.0133, 0.5767], ["H", "4c", 0.1515, 0.2281, 0.2593], ["H", "4c", 0.1474, 0.5388, 0.0211], ["H", "4c", 0.1569, 0.3338, 0.6812]], "relaxed_in": "r²SCAN+rVV10", "starting_structure": "a calculated one from the Materials Project"}, "ground_state": {"method": "r²SCAN+rVV10", "program": "dft", "energy_above_hull_meV_per_atom": 37, "magnetic_order": "none"}, "notes_on_the_results": {"notes": ["The conductivity isn't settled, since the calculation gives its phonons a mean width of 50.3% of their frequencies, counting none as over 100%, which is too wide for the method, whose limit is 8%. That width may be the method's error, since the crystal has stiff bonds, with phonons up to 3526 cm⁻¹, and where such bonds swing, as in a molecular ion, this method can overstate four-phonon scattering. Without four-phonon scattering, whose calculated rates are unsure once they are so high, the mean width would be 5.5%. The fitted force constants give no imaginary phonon.", "Much of the heat would pass by tunnelling between modes, which this method overestimates in a crystal of weakly bound layers, chains or molecules. The solution itself came to 3.47 W/(m K), as a mean over directions. That and the figures below may be far off, and count as no values. In our tests, crystals that were too anharmonic mostly came out at 0.4 to 0.9 times their measured conductivities, but CuI at 4 times. The force constants were fitted to the forces in 142 randomly displaced supercells, with Born charges found by perturbation theory with r²SCAN.", "By direction, the solution came to 1.85 W/(m K) along a, 5.17 along b and 3.29 along c, and its principal values are 1.59, 3.64 and 5.17. The lowest lies 21° from a. The lowest isn't settled, since much of it is tunnelling between modes, which this method overestimates across weakly bound layers or chains.", "The heat capacity is 3.15 MJ/(m³ K). In displacements as large as classical thermal motion's, the cubic forces are 23% of the harmonic ones. The strongest bonds set that figure, which says little of a loosely held atom. Over all the modes, most of which carry little heat, the phonons' widths are on average 50.3% of their frequencies, and would be 5.5% without four-phonon scattering. Four-phonon collisions make 60% of the scattering of those that carry the heat.", "Half of the heat is carried by phonons below 56 cm⁻¹, and nine tenths below 96, in a spectrum that reaches 3526 and whose widest gap runs from 2406 to 3461. Half is carried by free paths of over 2.8 nm, in modes that hold 0.54% of the heat capacity. Half is carried by phonons that are faster than 3.3 km/s, and half by those that live longer than 0.81 ps. These medians follow whichever modes still carry the heat, so more scattering can raise them.", "By frequency, 21% of the heat is carried below 40 cm⁻¹, and from there, in steps of 20 cm⁻¹, the shares are 35, 21, 13, 3, 1, 0 and 0%, with 5% above 180. By branch, counted from the lowest at each wavevector, the first 6 carry 27, 34, 33, 0, 0 and 1%, and the other 39 together 5%.", "These are the 8 modes with the largest shares of the heat on this mesh of 450 wavevectors, each with its number of equivalent wavevectors, its frequency, speed and lifetime, and their joint share: branch 3 at q = (1/5, 0, 0), ×2, 43 cm⁻¹, 5.7 km/s, 4.2 ps, 9.2%; branch 3 at q = (0, 1/9, 0), ×2, 46 cm⁻¹, 4.9 km/s, 1.5 ps, 3.3%; branch 3 at q = (1/5, 1/9, 0), ×4, 65 cm⁻¹, 5.2 km/s, 0.76 ps, 3.0%; branch 2 at q = (1/5, 1/9, 0), ×4, 36 cm⁻¹, 3.0 km/s, 2.2 ps, 2.9%; branch 1 at q = (0, 1/9, 1/5), ×4, 34 cm⁻¹, 3.0 km/s, 1.8 ps, 2.6%; branch 1 at q = (1/5, 0, −1/5), ×2, 32 cm⁻¹, 3.3 km/s, 2.2 ps, 2.1%; branch 3 at q = (1/5, 0, −1/5), ×2, 60 cm⁻¹, 4.1 km/s, 1.4 ps, 2.1%; branch 2 at q = (1/5, 0, 1/5), ×2, 41 cm⁻¹, 3.3 km/s, 2.3 ps, 2.1%. The modes nearest Γ also stand for the longer waves that the mesh misses, so their shares, and those of the lowest frequencies, depend on the mesh. The four-phonon rates are sampled at random, so the lifetime and share of a mode that is scattered mostly that way can be far off.", "It would be 21% higher without four-phonon scattering, the same with one isotope of each element, and the same by relaxation times, which treat every collision as resisting the flow. Tunnelling between modes gives 91% of it, or 3.2 W/(m K), which is left out of the shares of the heat above. In grains of 100 nm, whose walls scatter every phonon, it is 3.45 W/(m K), or 99% as much. That includes 3.2 W/(m K) of tunnelling, which was calculated again with the walls' scattering added to the modes' widths. Of the heat in those grains, tunnelling aside, half is carried below 57 cm⁻¹ and nine tenths below 97, and the lowest three branches carry 94%. Tunnelling isn't calculated again for the mean values without four-phonon scattering and with one isotope of each element, but is held at 3.2 W/(m K).", "By the fitted force constants, the lowest optical mode at Γ is 139 cm⁻¹, moving the atoms mostly along b, with 63% of its kinetic energy on N and 26% on H (13% on H2 and 11% on H5); and the lowest mode of the waves that double the cell, at q = (0, 0, 1/2), is 25 cm⁻¹, moving the atoms mostly along a, with 39% of its kinetic energy on Ca, 28% on N and 23% on B. Under 40 cm⁻¹ the fit can be off by tens of cm⁻¹, and can hide a weak instability. A mode can be low because its atoms are heavy, so these shares needn't show which atom is held most loosely.", "At 600 K its phonons are strongly damped. Heat then also shifts their frequencies, which is left out, and can change the value by a third or more. The widths and the four-phonon share may be too high, and the conductivity too low, since the crystal has stiff bonds, with phonons up to 3526 cm⁻¹, and where such bonds swing, as in a molecular ion, this method can overstate four-phonon scattering. Hydrogen's zero-point motion is large, and its effect on the force constants is left out. In our test, r²SCAN gave LiH 1.5 times its measured conductivity, and NaH 3 times a pressed pellet's.", "In its harmonic spectrum, by frozen waves, a mode at Γ or on the zone's boundary is too soft, beside the calculation's noise, to be sure of its frequency or that it's real."]}, "run_times": {"this_property": ["Drawing of randomly displaced supercells: 3 s on 4 vCPUs (AMD EPYC).", "r²SCAN+rVV10 single point, 124 runs: from 4 s to 8 s (both of those: 60 atoms, 2×2×2 k-mesh) on 16 vCPUs, summing to 12 min.", "r²SCAN+rVV10 single point, 22 runs: from 9 s (45 atoms, 2×2×2 k-mesh) to 18 s (60 atoms, 6 k-points) on 4 vCPUs (AMD EPYC), summing to 5.1 min.", "r²SCAN DFPT permittivity and Born charges with their ground state (15 atoms, 72 k-points, further k-points of its own for the field's response): 8 s on 16 vCPUs (AMD EPYC).", "phono3py and FourPhonon, phonon Boltzmann transport with three-phonon scattering and randomly sampled four-phonon processes, after a fit of force constants to given forces (15 atoms, 450 three-phonon q-points): 8.6 min on 16 vCPUs (AMD EPYC).", "Together these used 5.9 vCPU-hours."]}}